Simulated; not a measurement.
{"formula": "CaUGe2O7", "space_group": "C2", "property": "band gap", "method": {"name": "HSE06, without phonons or spin–orbit coupling", "program": "dft", "known_error": "We have no test on such magnets, and in our tests on four magnetic dioxides of actinides HSE06 missed the measured gap by 0.3 eV on average."}, "notes": ["The least direct gap is taken within one spin.", "Spin–orbit coupling, which is left out, splits a partly filled f shell, and may change this gap markedly.", "Coordinates of k are in the reciprocal axes of the conventional cell.", "The remaining notes are on the crystal's structure and ground state.", "The ground state's moments on uranium are the spins alone, without the orbital moments that spin–orbit coupling brings. The real moments on uranium, and their order, may be quite different, or they may vanish.", "r²SCAN+U can choose the wrong magnetic order, or give one to a crystal that really has none."], "caution": "The crystal's structure or ground state is in some doubt; see the notes after the results.", "structure": {"cell": {"a": 7.174, "b": 9.243, "c": 4.968, "beta": 102.07}, "sites": [["Ca", "2a", 0, 0, 0], ["U", "2a", 0, 0.6098, 0], ["Ge", "4c", 0.2209, 0.2954, 0.4137], ["O", "2b", 0, 0.2611, 0.5], ["O", "4c", 0.113, 0.7999, 0.2745], ["O", "4c", 0.2197, 0.4545, 0.2224], ["O", "4c", 0.2486, 0.6444, 0.7851]], "relaxed_in": "r²SCAN+U (U = 1 eV on uranium)", "starting_structure": "a calculated one from the Alexandria database"}, "values": {"band_gap_eV": 3.14, "gap_type": "indirect", "valence_top_at": "zone-boundary point k = (0, 1, 0.5)", "conduction_bottom_at": "Γ", "least_direct_gap_eV": 3.3, "least_direct_gap_at": "Γ", "band_gap_with_spin_orbit_eV": null, "sizes_of_the_largest_moments_within_atomic_spheres_μB": {"U": 1.68}}, "ground_state": {"method": "r²SCAN+U", "program": "dft", "energy_above_hull_meV_per_atom": 45, "band_gap_eV": 1.97, "band_gap_with_spin_orbit_eV": 1.76, "magnetic_order": "ferromagnetic", "kind_of_order_is_decided_in_this_method": false}, "notes_on_the_results": {"notes": ["Both edges belong to the majority spin.", "HSE06 with spin–orbit coupling isn't set up here for magnets. The change that the coupling makes in r²SCAN+U would leave a gap of 2.92 eV, but what it does to this partly filled shell there needn't hold in HSE06.", "The remaining notes are on the crystal's structure and ground state.", "The magnetic order is undecided, since the lowest states are too close to rank with confidence.", "The gap depends on the order: in r²SCAN+U and on the same k-points, another state, with opposed spins and no net moment, has a gap that is 0.11 eV wider."]}, "run_times": {"this_property": ["HSE06 single point with band energies, 2 runs (11 atoms, 54 k-points, bands at 5 k-points, spin-polarised): 3.7 to 3.8 min each on 16 vCPUs.", "PBEsol+U single point, 2 runs (11 atoms, 16 k-points, spin-polarised): 7 to 23 s each on 4 vCPUs (Intel Xeon).", "PBEsol+U search for the lowest filling of the orbitals (11 atoms, 16 k-points, spin-polarised, light settings): 32 s on 4 vCPUs (Intel Xeon).", "Together these used 2.1 vCPU-hours."]}}